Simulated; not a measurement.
{"formula": "SrPt2", "space_group": "Fd-3m", "property": "electric field gradients and quadrupole couplings", "method": {"name": "r²SCAN", "program": "dft", "known_error": "In our tests on 74 crystals, 83 quadrupole couplings of various elements lay typically 10% from the measured ones, and within 25% four times in five, though small ones can be far off."}, "notes": ["The gradients are for atoms at rest. Vzz is the tensor's principal value of largest size.", "Spin–orbit coupling is left out, which can move the gradients at and beside Pt. In our tests it moved some heavy elements' by next to nothing, and Bi's in Bi₂Se₃ by over half."], "values": {"sites": {"Sr": {"Vzz_1e21_V_per_m2": 0.0}, "Pt": {"Vzz_1e21_V_per_m2": null}}}, "structure": {"origin_choice": 2, "cell": {"a": 7.821}, "sites": [["Sr", "8a", 0.125, 0.125, 0.125], ["Pt", "16d", 0.5, 0.5, 0.5]], "relaxed_in": "r²SCAN", "starting_structure": "a calculated one from the Materials Project"}, "ground_state": {"method": "r²SCAN", "program": "dft", "energy_above_hull_meV_per_atom": 0, "magnetic_order": "none"}, "notes_on_the_results": {"notes": ["In 10²¹ V/m², Vzz comes out as −24.9 (asymmetry 0.00) at Pt. That isn't given as a value, since it's what is left of large parts that cancel, on which our codes have disagreed."]}, "run_times": {"this_property": ["r²SCAN single point with electric field gradients, 2 runs (6 atoms): 4 s (12×12×12 k-mesh) and 16 s (15×15×15 k-mesh) on 4 vCPUs."]}}